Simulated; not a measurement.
{"formula": "GdZnSbO", "space_group": "P4/nmm", "property": "magnetic ground state among collinear orders", "method": {"name": "r²SCAN", "program": "dft", "known_error": "On compounds whose moments are Gd's in our tests, it told rightly whether a magnet has a net moment or is an antiferromagnet in 74 of 88, and gave a net moment to 14 of the 68 antiferromagnets. Its competing phases and elements may have used any of our builds. Put on one zero, their energies agreed within 0.13 meV per atom in nine of ten, but about one magnetic run in fifty ended in another state."}, "notes": ["The moments are spins alone, and a site's is that within a sphere whose radius is about 0.4 of its atom's shortest bond.", "The values with spin–orbit coupling rest on a further run, with no atom moved and the spins started along c. All the others leave it out.", "With spin–orbit coupling a gap in r²SCAN is usually too narrow, so it needn't be nearer the real one than the gap without."], "caution": "Some of these results are doubtful; see the notes after them.", "structure": {"origin_choice": 2, "cell": {"a": 4.099, "c": 9.463}, "sites": [["Gd", "2c", 0.25, 0.25, 0.3875], ["Zn", "2a", 0.75, 0.25, 0], ["Sb", "2c", 0.25, 0.25, 0.8141], ["O", "2b", 0.75, 0.25, 0.5]], "relaxed_in": "r²SCAN", "starting_structure": "a calculated one, made by putting other elements into a structure from the Materials Project or the Crystallography Open Database and relaxing it with the learned potential PET-OMat"}, "values": {"magnetic_order": "antiferromagnetic", "kind_of_order_is_decided_in_this_method": true, "net_moment_μB_per_formula_unit": 0.0, "site_moments_μB": {"Gd": [6.86, -6.86]}, "with_spin_orbit": {"sizes_of_spin_moments_μB": {"Gd": 6.83}}, "without_it_on_the_same_k_points": {"sizes_of_spin_moments_μB": {"Gd": 6.86}}, "list_of_orders": [{"order": "spins opposed in all of the Gd–Gd pairs at 3.60 Å, none at 4.10 Å and none at 7.89 Å", "energy_meV_per_magnetic_atom": -5.6}, {"order": "the ground state's order (spins opposed in all of the Gd–Gd pairs at 3.60 Å, none at 4.10 Å and all at 7.89 Å)", "energy_meV_per_magnetic_atom": -5.6}, {"order": "spins opposed in half of the Gd–Gd pairs at 3.60 Å, all at 4.10 Å and half at 7.89 Å", "energy_meV_per_magnetic_atom": -5.1}, {"order": "spins opposed in half of the Gd–Gd pairs at 3.60 Å, half at 4.10 Å and half at 7.89 Å", "energy_meV_per_magnetic_atom": -3.7}, {"order": "parallel spins", "energy_meV_per_magnetic_atom": 0}]}, "ground_state": {"method": "r²SCAN", "program": "dft", "energy_above_hull_meV_per_atom": 0}, "notes_on_the_results": {"notes": ["By their coarse meshes of k-points, the list's energies can be several meV off.", "Spins are opposed in all of the Gd–Gd pairs at 3.60 Å and in none at 4.10 Å. The spins form alternating (001) layers, 2.1 to 7.3 Å apart.", "This is the lowest state found from seven collinear starts. The list's distances and energies, per Gd, are from rougher runs with fewer k-points, on the structure relaxed from parallel spins. With the full k-points, and relaxed only where that promised a gain, this state lies 5.5 meV per Gd below parallel spins. Relaxing this order promised next to no gain, so its structure is the one to which the parallel start relaxed. The list leaves out further states, from −2.3 up.", "Without spin–orbit coupling, a narrow gap in r²SCAN of a compound of Sb, Te, Hg or Tl can be too wide as well as too narrow."]}}